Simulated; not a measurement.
{"formula": "AgBO2", "space_group": "Cc", "property": "point defect", "of": {"defect": "N on O's site", "site": ["O", "4a", 0.0832, 0.0366, 0.2938]}, "method": {"name": "r²SCAN supercell at one k-point, searched from several starting structures in PBEsol, corrected for its size, and set against HSE06's band edges", "program": "VASP 6.6.1, with our DFT code for the band edges and the permittivity, and pydefect 0.10.1 for the correction", "known_error": "Twenty-four acceptors' levels were 0.26 eV from measured ones on average, and mostly too deep, and localised holes were up to 0.8 eV too deep; formation energies were 0.5 eV off for Schottky and Frenkel pairs, nearly all in halides, and a like calculation of neutral oxygen vacancies was 0.8 eV off."}, "notes": ["Charges from +1 to −1 were calculated, in a supercell of 72 atoms whose images lie 10.4 Å apart. There, at one mean-value k-point, away from Γ, VASP relaxed nine defect structures with PBEsol, and then, with r²SCAN, the best at each charge that the defect held. A relaxation stops, often at its first step in the second functional, once it is predicted to gain under 4 meV more in the first or 8 meV in the second, and that gain is counted. One that runs out of steps may have up to 50 meV left. The size correction (after Kumagai and Oba) uses a static permittivity of 4.4 to 7.5 by axis. Of two sites it is on the one that is lowest at a charge of −1, by 0.04 eV in PBEsol. Its other charges were started only there, and on another site its levels may differ.", "The remaining notes are on the crystal's structure and ground state.", "r²SCAN puts Cu's and Ag's filled d levels too high, so such a compound's gap is typically 0.8 to 1.5 eV too narrow, and can close."], "caution": "Some of these results are doubtful; see the notes after them.", "structure": {"cell": {"a": 4.263, "b": 12.31, "c": 4.413, "beta": 99.51}, "sites": [["Ag", "4a", 0, 0.2405, 0], ["B", "4a", 0.1445, 0.0493, 0.6115], ["O", "4a", 0.0832, 0.0366, 0.2938], ["O", "4a", 0.2612, 0.1445, 0.7315]], "relaxed_in": "r²SCAN", "starting_structure": "a calculated one from the Open Quantum Materials Database"}, "values": {"host_band_gap_eV": 2.77, "stable_charges": [0, -1], "further_charges_may_be_stable": true, "transition_levels": [{"charges": "0/-1", "above_valence_band_eV": 1.23, "below_conduction_band_eV": 1.54, "kind": "hole localised at the defect"}], "formation_energy_with_fermi_level_at_valence_band_top_eV": {"0": 4.56, "-1": 5.79}, "formation_energy_with_fermi_level_in_mid_gap_eV": 4.4, "growth_for_these_energies": {"chemical_potentials_from_elements_at_0_K_eV": {"N": -1.03, "O": -0.34}, "in_equilibrium_with": ["the phases into which the crystal would decompose, in its place", "N₂ gas at 1000 K and 1 bar", "solid Ag₃B₅O₉ from the Materials Project", "solid Ag₃BO₃ from the Materials Project", "solid Ag₃O from the Materials Project"]}, "unpaired_electrons": {"0": 1, "-1": 0}, "capture_of_a_carrier": {"charge_before": 0, "captures": "electron", "zero_phonon_line_eV": 1.54, "relaxation_energy_eV": 0.61, "mean_phonon_energy_meV": 78, "huang_rhys_factor": null, "classical_barrier_to_nonradiative_capture_eV": 0.36, "emission_peak_if_radiative_eV": 0.93, "emission_width_at_300_K_eV": 0.54}}, "ground_state": {"method": "r²SCAN", "program": "our DFT code", "energy_above_hull_meV_per_atom": 63, "magnetic_order": "none"}, "notes_on_the_results": {"notes": ["Aligned by the mean electrostatic potential, HSE06's valence-band top lies 0.68 eV below r²SCAN's, and its conduction-band bottom 0.42 eV above r²SCAN's, whose gap is 1.68 eV with the supercell's settings. Unless it is said below, a deep level stays put while those edges move, so its depth changes by that edge's shift.", "At the level (0/−1) the hole is localised on a single Ag (one with 1 N and 2 O neighbours). Its energy is taken from the orbital that it empties, in the distorted cell with that orbital filled, since r²SCAN would spread it out, and moves with the valence-band top from r²SCAN to HSE06. It isn't known whether the defect can turn positive, since no starting structure put a second hole into the first one's distortion.", "At a charge of −1, it has 2 B at 1.41 Å and 1 Ag at 2.11 Å, where O had 2 B at 1.39 Å, and one Ag atom has moved 0.9 Å towards the defect's site. At a charge of 0 the defect has the localised hole. 44% of its orbital is on one Ag, with 17% on one N, 8% on one O and 6% on another Ag nearby. The first Ag's bond to N, of 2.11 Å, shortens by 0.05 Å, and its 2 bonds to O, of 2.17 to 2.50 Å, shorten by between 0.01 and 0.28 Å.", "By these energies the crystal can't form from O₂ at 1000 K and 1 bar (−1.10 eV for O), so, of the growths that its competing phases allow, the one that needs the least of that gas is taken, whether or not it is the best. These energies put the crystal 63 meV per atom above its competing phases of other formulas, so it is taken as level with them, which narrows the chemical potentials' range or fixes them.", "At a charge of 0 the defect can capture an electron from the conduction-band bottom, which frees 1.54 eV. The atoms then move, by 5.0 amu^½ Å in mass-weighted distance, and give 0.61 eV to phonons, so the emission peaks at 0.93 eV. Of that relaxation, 0.23 eV is the correction for the cell's size, mostly for the ions' polarisation beyond it. The motion and its forces are only those within the cell. By the forces that set off that motion, the phonons' mean energy is 78 meV, and so the Huang–Rhys factor is 7.8. That makes the band 0.51 eV wide at half its height in the cold, and 0.54 eV at 300 K. The two states' parabolas cross 0.36 eV up, which is the classical barrier to capture without light. Any error in HSE06's gap passes into these energies. Stiff modes rule the phonons' mean energy, and far softer ones the atoms' motion, so that Huang–Rhys factor can't be trusted. In our tests in GaN, this method's emission peaks were 0.15 to 0.9 eV too low.", "No growth is in equilibrium with so unstable a crystal. Its own atoms' chemical potentials are on average 0.06 eV higher than those that are used, and one element's may be many times that, which would shift the formation energies, but not the levels.", "Only the nearest neighbours are listed, so longer bonds may be left out. HSE06 often makes so wide a gap too narrow, by a few tenths of an eV or, in the widest, by over 2 eV, so levels may lie further from one edge or both than is given, and one just inside the true gap may be missed. The edges' error also passes into the formation energies of charged states, and of those with a shallow or localised carrier.", "The remaining notes are on the crystal's structure and ground state.", "Another structure of this formula, one from the Materials Project in space group Pbcn, lies 63 meV per atom below the crystal."]}, "run_times": {"this_property": ["Our DFT code, r²SCAN single point (8 atoms, 80 k-points): 17 s on 4 vCPUs (AMD EPYC 7R43).", "Our DFT code, HSE06 single point (8 atoms, 80 k-points): 35 s on 16 vCPUs (AMD EPYC).", "Our DFT code, r²SCAN single point with band energies (8 atoms, 240 k-points, bands at 4 k-points): 17 s on 4 vCPUs (AMD EPYC).", "Our DFT code, r²SCAN DFPT Γ-point phonons, permittivity and Born charges with their ground state (8 atoms, 135 k-points, further k-points of its own for the field's response): 34 s on 16 vCPUs (AMD EPYC).", "pydefect, finite-size charge corrections, 15 runs: 2 to 4 s each on 4 vCPUs, summing to 39 s.", "Its runs, timed or not, include those on the perfect crystal, and any on an element, but not those behind its hull of competing phases."]}}